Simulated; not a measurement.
{"formula": "PtICl3", "space_group": "C2/m", "property": "spin–orbit splittings at the band edges", "method": {"name": "r²SCAN with spin–orbit coupling", "program": "dft", "known_error": "In our tests on 11 semiconductors with no atom heavier than tellurium, r²SCAN's split-off energies were typically 5% under the measured ones (in Carrier and Wei, arXiv:cond-mat/0403409), while its gaps are usually too narrow, and its spin splittings have had only one test against measurement (Sakano et al., arXiv:1205.3005)."}, "notes": ["The bands, and so the gap, were made self-consistent with spin–orbit coupling, with no atom moved.", "The crystal has an inversion, which with time reversal keeps every level twofold, so no band's spins are split.", "Coordinates of k are in the reciprocal axes of the conventional cell."], "caution": "Some of these results are doubtful; see the notes after them.", "structure": {"cell": {"a": 11.421, "b": 7.482, "c": 7.824, "beta": 131.66}, "sites": [["Pt", "4g", 0, 0.2411, 0], ["I", "4i", 0.2934, 0, 0.8023], ["Cl", "4i", 0.1887, 0, 0.1847], ["Cl", "8j", -0.0012, 0.2465, 0.7011]], "relaxed_in": "r²SCAN+rVV10", "starting_structure": "a guess, made by putting other elements into another crystal's structure, and relaxing or resizing it with learned potentials"}, "values": {"r²SCAN_gap_without_the_coupling_eV": 0.56, "r²SCAN_gap_with_the_coupling_eV": 0.65, "valence_top_at": "Γ", "conduction_bottom_at": "zone-boundary point k = (0.5, 0.5, 0)", "valence_spin_splitting_meV": 0, "valence_spin_splitting_coefficient_α_eV_Å": 0, "conduction_spin_splitting_meV": 0, "conduction_spin_splitting_coefficient_α_eV_Å": 0}, "ground_state": {"method": "r²SCAN+rVV10", "program": "dft", "energy_above_hull_meV_per_atom": 0, "magnetic_order": "none"}, "notes_on_the_results": {"notes": ["In so narrow a gap the coupling may have inverted the bands, which this calculation doesn't check.", "Without the coupling, the valence edge at Γ has three levels within 239 meV. With it, the second pair of levels there lies 122 meV lower than the first, and the third 229 meV lower. The closest fit to one threefold level has a split-off energy of 66 meV. That doesn't count as a value, since the fit misses one of the levels by 23 meV.", "Without the coupling, the conduction edge isn't a threefold level that lies clear of the other bands, so it gets no split-off energy.", "The remaining notes are on the crystal's structure and ground state.", "In our tests on compounds of Rh, Ir, Pd, Pt or Au with oxygen or a halogen, so narrow a gap in r²SCAN+rVV10 was typically 45 to 65% narrower than HSE06's, which may itself be too wide."]}, "run_times": {"this_property": ["r²SCAN single point, 2 runs (10 atoms): 13 s (36 k-points) and 26 s (180 k-points) on 4 vCPUs (Intel Xeon).", "r²SCAN single point with band energies (10 atoms, 100 k-points, bands at 168 k-points): 11 s on 16 vCPUs (Intel Xeon).", "r²SCAN single point with band energies (10 atoms, 100 k-points, bands at 28 k-points): 24 s on 4 vCPUs (Intel Xeon).", "r²SCAN+SOC single point with band energies (10 atoms, 4×4×4 k-mesh, with a search for the band edges over many further k-points): 10 s on 16 vCPUs (AMD EPYC).", "Together these used 9.8 vCPU-minutes."]}}